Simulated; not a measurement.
{"series": "Te on Se's site in different crystals", "what_changes": "the host, in order of its band gap", "about": "These values are gathered from the members' own records, and the series may have further members that aren't given here. A pair of members is compared in the methods that have both. The methods disagree on it if two put it in opposite orders, each by more than any stated margin, and it's otherwise too close to tell if one is within that margin. Signs are counted likewise. A percentage is null where the mean size is within the margin. Agreement between methods doesn't show that they're right.", "quantities": [{"quantity": "the donor level, at which it stops being positive, in eV below the conduction-band bottom", "methods_and_checks": ["Each member is one guest atom in a supercell at one k-point, corrected for the cell's size, and usually by a larger cell in r²SCAN, which in narrow gaps has four. With VASP its structures were searched for in PBEsol and relaxed in r²SCAN, with rVV10 where that is named. The hybrids HSE06 and DD-RSH-CAM, in our DFT code, start mainly from those and from each other's, and r²SCAN's levels are set against HSE06's band edges, so the three aren't independent. Spin–orbit coupling is left out. Where an element has several sites, members may be on different ones. A value that isn't settled is left out, and the members' own records have further doubts. On 104 measured levels r²SCAN was 14% of the gap off on average, which passed our mark. It missed on 3d metals on a site and in Ge. On 105 measured levels HSE06 was 13% of the gap off on average, which passed our mark. It missed on 3d metals on a site, on interstitials and in Ge. On 98 measured levels DD-RSH-CAM was 16% of the gap off on average, which passed our mark. It missed on 3d metals on a site, on interstitials, in Ge, on single acceptors, on interstitial hydrogen and on 3d metals. The tests of the method as it's run here weren't blind: the calculation, and our rules for which values count, were refined after results on those cases had been seen, though nothing was fitted to them. In earlier blind tests against measurement, all three passed our mark on hydrogen and missed it on single donors, and r²SCAN passed it on 3d metals and missed it on single acceptors. A level in the gap is never negative, so the tally of signs says nothing here."], "members": [{"member": "PbSe (Fm-3m)", "note": "None was found in each method."}, {"member": "Bi2Se3 (R-3m)", "note": "None was found in each method."}, {"member": "As2Se3 (C2/m)", "note": "None was found in each method."}, {"member": "InSe (R3m)", "note": "None was found in each method."}, {"member": "MoSe2 (P6_3/mmc)", "note": "None was found in each method."}, {"member": "GeSe (Pnma)", "note": "None was found in each method."}, {"member": "CdSe (P6_3mc)", "note": "It is (+2/0) in DD-RSH-CAM. None was found in r²SCAN+rVV10 and HSE06.", "DD-RSH-CAM": 2.07}, {"member": "Ge4Se3S (P-1)", "note": "None was found in each method."}, {"member": "Sb2Se3 (Pnma)", "note": "It is (+2/0) in each method.", "r²SCAN+rVV10": 1.16, "HSE06": 1.14, "DD-RSH-CAM": 1.11}, {"member": "WSe2 (P6_3/mmc)", "note": "None was found in each method."}, {"member": "Ge4SeS3 (P-1)", "note": "None was found in each method."}, {"member": "As2Se3 (P2_1/c)", "note": "None is counted, though there may be one, in r²SCAN+rVV10 and HSE06. It isn't settled in DD-RSH-CAM."}, {"member": "GeSe2 (I-42d)", "note": "It rests on a trapped carrier's orbital in r²SCAN+rVV10.", "r²SCAN+rVV10": 2.14, "HSE06": 2.3, "DD-RSH-CAM": 2.51}, {"member": "GeAsSe (Pnna)", "note": "None is counted, though there may be one, in r²SCAN+rVV10 and HSE06. It isn't settled in DD-RSH-CAM."}, {"member": "ZnSe (F-43m)", "note": "None was found in each method."}, {"member": "MgZn7Se8 (F-43m)", "note": "None was found in each method."}, {"member": "MgZn3Se4 (P-43m)", "note": "It is (+2/0) in DD-RSH-CAM. None is counted, though there may be one, in r²SCAN and HSE06.", "DD-RSH-CAM": 3.16}, {"member": "Zn4SeS3 (P-43m)", "note": "It is (+2/0) in DD-RSH-CAM. None was found in r²SCAN and HSE06.", "DD-RSH-CAM": 3.55}, {"member": "MgZnSe2 (P-4m2)", "note": "It is (+2/0) in HSE06 and DD-RSH-CAM. It rests on a trapped carrier's orbital in r²SCAN+rVV10.", "r²SCAN+rVV10": 2.75, "HSE06": 2.91, "DD-RSH-CAM": 3.35}], "agreement": {"margin": 0.05, "all methods": {"on_each_member's_sign": {"agree": 3, "disagree": 0}, "on_each_pair's_order": {"agree": 3, "disagree": 0}}, "r²SCAN+rVV10 against DD-RSH-CAM": {"on_each_member's_sign": {"agree": 3, "disagree": 0}, "on_each_pair's_order": {"agree": 3, "disagree": 0}, "mean_difference": -0.307, "mean_absolute_difference_as_percent_of_the_mean_size": 14.6, "mean_absolute_difference_in_changes_between_members_as_percent_of_their_mean_size": 29.0}, "HSE06 against DD-RSH-CAM": {"on_each_member's_sign": {"agree": 3, "disagree": 0}, "on_each_pair's_order": {"agree": 3, "disagree": 0}, "mean_difference": -0.207, "mean_absolute_difference_as_percent_of_the_mean_size": 9.8, "mean_absolute_difference_in_changes_between_members_as_percent_of_their_mean_size": 21.0}}}, {"quantity": "formation energy from the elements at 0 K, with the Fermi level in mid-gap, in eV", "methods_and_checks": ["The guest comes from its element at 0 K, and any atom that it replaces returns to its own, so no compound limits their chemical potentials. The Fermi level is in the middle of HSE06's gap, and each method has its own lowest charge there. The elements have r²SCAN's structures and magnetic orders in each method, but for weak moments and moves worth under 0.05 eV, and any change that r²SCAN found in a larger supercell is added in each. Unless it's noted otherwise, the r²SCAN and rev-vdW-DF2 values are VASP's, shifted by our DFT code's difference from it on single points in r²SCAN. The HSE06 value comes from the same code and supercells as its levels, with no dispersion forces. The rev-vdW-DF2 value comes from single points in VASP on r²SCAN's structures and spins, at each charge within 0.5 eV of the lowest in r²SCAN. HSE06's and rev-vdW-DF2's formation energies haven't been checked against measurements."], "members": [{"member": "PbSe (Fm-3m)", "r²SCAN+rVV10": 0.5, "HSE06": 0.47, "rev-vdW-DF2": 0.52}, {"member": "Bi2Se3 (R-3m)", "r²SCAN+rVV10": 0.29, "HSE06": 0.26, "rev-vdW-DF2": 0.28}, {"member": "As2Se3 (C2/m)", "r²SCAN+rVV10": 0.17, "HSE06": 0.17, "rev-vdW-DF2": 0.22}, {"member": "InSe (R3m)", "r²SCAN+rVV10": 0.52, "HSE06": 0.52, "rev-vdW-DF2": 0.51}, {"member": "MoSe2 (P6_3/mmc)", "r²SCAN+rVV10": 0.78, "HSE06": 0.73, "rev-vdW-DF2": 0.72}, {"member": "GeSe (Pnma)", "r²SCAN+rVV10": 0.53, "HSE06": 0.49, "rev-vdW-DF2": 0.5}, {"member": "CdSe (P6_3mc)", "r²SCAN+rVV10": 0.52, "HSE06": 0.53, "rev-vdW-DF2": 0.55}, {"member": "Ge4Se3S (P-1)", "r²SCAN+rVV10": 0.56, "HSE06": 0.52, "rev-vdW-DF2": 0.53}, {"member": "Sb2Se3 (Pnma)", "r²SCAN+rVV10": 0.44, "HSE06": 0.4, "rev-vdW-DF2": 0.41}, {"member": "WSe2 (P6_3/mmc)", "r²SCAN+rVV10": 0.92, "HSE06": 0.89, "rev-vdW-DF2": 0.86}, {"member": "Ge4SeS3 (P-1)", "r²SCAN+rVV10": 0.66, "HSE06": 0.62, "rev-vdW-DF2": 0.65}, {"member": "As2Se3 (P2_1/c)", "r²SCAN+rVV10": 0.25, "HSE06": 0.26, "rev-vdW-DF2": 0.2}, {"member": "GeSe2 (I-42d)", "r²SCAN+rVV10": 0.53, "HSE06": 0.56, "rev-vdW-DF2": 0.47}, {"member": "GeAsSe (Pnna)", "r²SCAN+rVV10": 0.55, "HSE06": 0.57, "rev-vdW-DF2": 0.48}, {"member": "ZnSe (F-43m)", "r²SCAN": 0.75, "HSE06": 0.77, "rev-vdW-DF2": 0.77}, {"member": "MgZn7Se8 (F-43m)", "r²SCAN": 0.68, "HSE06": 0.7, "rev-vdW-DF2": 0.72}, {"member": "Zn4SeS3 (P-43m)", "r²SCAN": 0.96, "HSE06": 0.99, "rev-vdW-DF2": 0.95}, {"member": "MgZnSe2 (P-4m2)", "r²SCAN+rVV10": 0.87, "HSE06": 0.88, "rev-vdW-DF2": 0.9}], "agreement": {"margin": 0.1, "all methods": {"on_each_member's_sign": {"agree": 18, "disagree": 0}, "on_each_pair's_order": {"agree": 108, "disagree": 0, "too_close_to_tell": 45}}, "rev-vdW-DF2 against HSE06": {"on_each_member's_sign": {"agree": 18, "disagree": 0}, "on_each_pair's_order": {"agree": 110, "disagree": 0, "too_close_to_tell": 43}, "mean_difference": -0.005, "mean_absolute_difference_as_percent_of_the_mean_size": 5.5, "mean_absolute_difference_in_changes_between_members_as_percent_of_their_mean_size": 17.9}, "r²SCAN+rVV10 against HSE06": {"on_each_member's_sign": {"agree": 15, "disagree": 0}, "on_each_pair's_order": {"agree": 69, "disagree": 0, "too_close_to_tell": 36}, "mean_difference": 0.0147, "mean_absolute_difference_as_percent_of_the_mean_size": 4.8, "mean_absolute_difference_in_changes_between_members_as_percent_of_their_mean_size": 12.9}, "r²SCAN against HSE06": {"on_each_member's_sign": {"agree": 3, "disagree": 0}, "on_each_pair's_order": {"agree": 2, "disagree": 0, "too_close_to_tell": 1}, "mean_difference": -0.0233, "mean_absolute_difference_as_percent_of_the_mean_size": 2.8, "mean_absolute_difference_in_changes_between_members_as_percent_of_their_mean_size": 3.4}}}]}